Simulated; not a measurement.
{"formula": "ScTiZnGa", "space_group": "F-43m", "property": "magnetocrystalline anisotropy and orbital moments", "method": {"name": "r²SCAN with spin–orbit coupling, in the projected form, by second variation, summed by tetrahedra, without the spins' canting", "program": "dft", "known_error": "On 20 ferromagnetic metals in our tests, given their measured structures and orders, it had the measured easy direction for 16 and the anisotropy constant within a factor of two for 10, but another order can reverse its sign. r²SCAN has no unique form for spins that can tilt. On 60 random magnets with small cells, in the DFT code but with smearing, older PAW data and coarser k-meshes, the spin–orbit part in its multicollinear form, which we trust less, differed from the projected form's by a median of 21%, and had the other sign for 6."}, "notes": ["The anisotropy is for 0 K, and includes the dipolar energy. We haven't tested the orbital moments against measurements.", "The remaining notes are on the crystal's structure and ground state.", "r²SCAN can give a metal moments that are too large, or that the real one lacks, and can choose the wrong order."], "caution": "The crystal's structure or ground state is in some doubt; see the notes after the results.", "structure": {"cell": {"a": 6.484}, "sites": [["Sc", "4a", 0, 0, 0], ["Ti", "4b", 0.5, 0.5, 0.5], ["Zn", "4c", 0.25, 0.25, 0.25], ["Ga", "4d", 0.75, 0.75, 0.75]], "relaxed_in": "r²SCAN", "starting_structure": "a calculated one from the Open Quantum Materials Database"}, "values": {"anisotropy_constant_MJ_per_m3": -0.028, "anisotropy_energy_meV_per_magnetic_atom": -0.012, "easy_plane_at_right_angles_to": "c", "direction_is_clear_of_the_k_point_error": true, "orbital_moments_μB": {"spins along c": {"Ti": -0.019}, "spins along a": {"Ti": -0.021}}}, "ground_state": {"method": "r²SCAN", "program": "dft", "energy_above_hull_meV_per_atom": 79, "magnetic_order": "antiferromagnetic"}, "notes_on_the_results": {"notes": ["In the calculated order, spins are opposed in 2/3 of the Ti–Ti pairs at 4.58 Å and in 1/3 at 6.48 Å. The real crystal's pattern can be another.", "Spin–orbit coupling is added to the collinear state by second variation. In r²SCAN the spin moments within atomic spheres are Ti ±1.04 μB.", "The spins lie in the plane at right angles to c. Along c they cost 0.0117 meV per magnetic atom more, so K = −0.0276 MJ/m³, to within about 0.0008 from the k-points and how they are summed. The order has less symmetry than the crystal, and this is for the domain whose spins are reversed by the shortest step along c and kept by that along a.", "In meV per magnetic atom, the energy along a less that along c is made of −0.0127 from spin–orbit coupling in second variation with smearing, −0.0005 from removing the smearing and +0.0015 from the dipolar fields between the atoms (without a sample's shape). Half the change in each element's spin–orbit energy is Sc +0.0002, Ti −0.0102, Zn −0.0016, Ga −0.0011. That splits what two elements cause together equally between them, and would add up to the first part if second order were exact.", "Orbital moments are means over a site's atoms, projected on orthogonalised (Löwdin) atomic orbitals, in second variation, and positive where parallel to the atom's spin.", "The dipolar part is summed over the spin density of the run without spin–orbit coupling. It leaves out each atom's field on itself, taking an atom to be all the points that lie nearest to it. With touching spheres as the atoms, it would be +0.0013 meV per magnetic atom, in place of +0.0015.", "In its projected form, r²SCAN sees the spin density only along the direction that is being tested, so a tilt of the spins away from that direction has no exchange field. Symmetry lets the spins cant when they lie along some of these directions. The projected form leaves out the energy of that canting, which can exceed the whole anisotropy, and reverse its sign.", "The finest k-mesh has 1,176 points. The directions' energies are summed on it by tetrahedra, which have no smearing but converge more slowly with the k-mesh. The density, the spin and orbital moments and the elements' shares have a Gaussian smearing of 0.1 eV. The PAW data and the cutoff, of 396 eV, are the defaults of the DFT code.", "The remaining notes are on the crystal's structure and ground state.", "In its magnetic order, a distortion strains the crystal by up to 2.8%, which is averaged out in the structure that is given."]}, "run_times": {"this_property": ["r²SCAN single point (16 atoms, 147 k-points, spin-polarised): 42 s on 4 vCPUs (Intel Xeon).", "NumPy and SciPy, dipolar sum over the spin density: 9 s on 4 vCPUs (Intel Xeon).", "r²SCAN single point with force-theorem magnetic anisotropy, continued from the converged state (16 atoms, 147 k-points, 1,176-point k-mesh for the non-self-consistent bands, spin-polarised): 6.8 min on 4 vCPUs (Intel Xeon).", "Together these used 31 vCPU-minutes."]}}